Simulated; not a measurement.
{"formula": "NiSeO4·H2O", "space_group": "C2/c", "property": "phonon spectrum", "method": {"name": "harmonic phonons by finite displacements in r²SCAN+U", "program": "The DFT code for the forces and phonopy 4.13 for the interpolation, with our own scripts for the force constants and sums", "known_error": "In our tests of r²SCAN on magnetic insulators, mostly with a U, the highest optical frequency at Γ, without any longitudinal shift, was typically 1% from the measured one and at worst 35% (17 crystals), and the entropy, which lacks the spins' part, up to 22% too low (4)."}, "notes": ["The force constants are from frozen waves at 6 distinct wavevectors, on a superlattice that is at least 10 Å across.", "The LO–TO splitting is from Born charges and ε∞ found by perturbation theory with PBEsol+U, on the crystal as relaxed in PBEsol+U, with a U of 6.2 eV on Ni, so the longitudinal modes and the highest frequency are less sure than the rest.", "The optical frequencies at Γ are without the shift of the longitudinal modes.", "The sums over the modes are given whether or not the crystal survives to each temperature, and leave out anharmonicity, thermal expansion and the spins' part.", "An instability between the calculated wavevectors could be missed, as could a weak one to a uniform strain.", "The Debye temperature is that of a Debye spectrum with the same mean frequency, and can lie far from the usual one, which rests on the sound waves.", "Wavevectors q are in the reciprocal axes of the conventional cell. After ≡ comes the shortest equivalent one.", "The remaining notes are on the crystal's structure and ground state.", "In our tests on oxides of divalent Mn or Ni, the gap in r²SCAN with a U was mostly too narrow, by up to 1.8 eV.", "r²SCAN+U can choose the wrong magnetic order, or give one to a crystal that really has none."], "caution": "Some of these results are doubtful; see the notes after them.", "structure": {"cell": {"a": 6.925, "b": 8.039, "c": 7.558, "beta": 117.49}, "sites": [["Ni", "4a", 0, 0, 0], ["H", "8f", 0.1295, 0.1973, 0.2995], ["Se", "4e", 0, 0.6656, 0.25], ["O", "4e", 0, 0.1237, 0.25], ["O", "8f", 0.1229, 0.2165, 0.6523], ["O", "8f", 0.1851, 0.4489, 0.9256]], "relaxed_in": "r²SCAN+U (U = 2.4 eV on Ni)", "starting_structure": "a calculated one from the Materials Project"}, "values": {"has_imaginary_modes": false, "highest_frequency_cm-1": 3313, "optical_frequencies_at_gamma_cm-1": [61, 113, 119, 122, 122, 173, 176, 182, 186, 226, 235, 236, 247, 265, 271, 272, 273, 291, 313, 320, 340, 341, 344, 409, 412, 430, 432, 466, 467, 475, 479, 701, 711, 820, 822, 823, 833, 864, 873, 886, 905, 967, 984, 985, 1001, 1615, 1626, 3217, 3224, 3229, 3238], "highest_longitudinal_frequency_at_gamma_cm-1": 3311, "frequencies_at_zone_boundary_cm-1": {"q = (0, 0, 1/2)": [54, 54, 86, 86, 104, 104, 124, 124, 159, 159, 186, 186, 217, 217, 256, 256, 267, 267, 282, 282, 305, 305, 320, 320, 350, 350, 415, 415, 439, 439, 471, 471, 473, 473, 713, 713, 823, 823, 834, 834, 868, 868, 911, 911, 974, 974, 1010, 1010, 1621, 1621, 3223, 3223, 3234, 3234], "q = (1/2, 1/2, 0)": [63, 76, 98, 101, 112, 123, 141, 154, 172, 181, 187, 189, 213, 219, 240, 241, 265, 280, 284, 289, 301, 306, 308, 337, 340, 348, 394, 416, 439, 442, 454, 462, 501, 507, 697, 712, 822, 826, 834, 843, 873, 880, 881, 936, 965, 973, 998, 1005, 1624, 1625, 3224, 3227, 3247, 3266], "q = (1/2, 1/2, 1/2)": [64, 71, 87, 116, 128, 128, 147, 151, 152, 165, 182, 191, 218, 220, 250, 257, 260, 263, 280, 291, 305, 307, 318, 320, 344, 349, 403, 406, 433, 446, 458, 461, 499, 508, 702, 702, 824, 824, 831, 850, 867, 876, 901, 920, 963, 992, 997, 1004, 1617, 1631, 3224, 3230, 3245, 3263], "q = (1, 0, 0) ≡ (0, 1, 0)": [83, 97, 110, 121, 133, 135, 146, 157, 168, 173, 182, 195, 205, 214, 226, 247, 272, 279, 282, 289, 301, 308, 310, 335, 342, 344, 416, 421, 423, 438, 455, 477, 481, 482, 702, 707, 826, 826, 829, 832, 879, 897, 898, 901, 957, 987, 996, 1003, 1619, 1640, 3219, 3223, 3236, 3261], "q = (1, 0, 1/2)": [105, 105, 111, 111, 132, 132, 150, 150, 154, 154, 197, 197, 207, 207, 255, 255, 266, 266, 279, 279, 303, 303, 322, 322, 343, 343, 419, 419, 432, 432, 460, 460, 488, 488, 704, 704, 828, 828, 834, 834, 882, 882, 899, 899, 979, 979, 996, 996, 1629, 1629, 3221, 3221, 3248, 3248]}, "dispersion_cm-1": {"(ζ, 0, 0)": {"ζ = 0": [0, 0, 0, 61, 113, 119, 122, 123, 173, 176, 182, 186, 226, 235, 236, 248, 265, 271, 272, 273, 313, 315, 320, 340, 341, 347, 409, 420, 430, 432, 466, 467, 479, 526, 701, 727, 822, 823, 833, 836, 864, 873, 905, 941, 967, 984, 990, 1001, 1615, 1626, 3224, 3229, 3238, 3305], "ζ = 1/2*": [66, 80, 107, 112, 121, 130, 144, 145, 151, 174, 177, 191, 209, 229, 242, 243, 269, 270, 284, 288, 295, 308, 316, 338, 344, 345, 397, 411, 441, 442, 454, 462, 491, 518, 697, 713, 823, 829, 832, 840, 870, 881, 890, 930, 965, 974, 996, 1009, 1623, 1625, 3225, 3228, 3238, 3281], "ζ = 1": [83, 97, 110, 121, 133, 135, 146, 157, 168, 173, 182, 195, 205, 214, 226, 247, 272, 279, 282, 289, 301, 308, 310, 335, 342, 344, 416, 421, 423, 438, 455, 477, 481, 482, 702, 707, 826, 826, 829, 832, 879, 897, 898, 901, 957, 987, 996, 1003, 1619, 1640, 3219, 3223, 3236, 3261]}, "(0, ζ, 0)": {"ζ = 0": [0, 0, 0, 61, 114, 119, 122, 122, 173, 176, 182, 189, 235, 236, 247, 249, 265, 271, 272, 273, 291, 313, 321, 341, 344, 352, 409, 412, 432, 434, 466, 467, 475, 497, 701, 711, 820, 822, 833, 841, 864, 886, 905, 907, 969, 984, 985, 1001, 1615, 1629, 3217, 3224, 3229, 3259], "ζ = 1/2*": [42, 66, 95, 100, 114, 134, 141, 145, 162, 165, 181, 184, 222, 226, 247, 251, 265, 276, 279, 286, 295, 301, 315, 338, 345, 346, 414, 417, 427, 434, 463, 473, 476, 491, 702, 709, 822, 824, 832, 836, 872, 892, 902, 904, 962, 986, 995, 998, 1617, 1635, 3218, 3223, 3233, 3260], "ζ = 1": [83, 97, 110, 121, 133, 135, 146, 157, 168, 173, 182, 195, 205, 214, 226, 247, 272, 279, 282, 289, 301, 308, 310, 335, 342, 344, 416, 421, 423, 438, 455, 477, 481, 482, 702, 707, 826, 826, 829, 832, 879, 897, 898, 901, 957, 987, 996, 1003, 1619, 1640, 3219, 3223, 3236, 3261]}, "(0, 0, ζ)": {"ζ = 0": [0, 0, 0, 61, 113, 119, 122, 124, 173, 178, 186, 192, 226, 235, 236, 257, 265, 272, 273, 275, 292, 313, 320, 340, 341, 353, 409, 430, 432, 434, 466, 467, 475, 479, 701, 725, 822, 823, 830, 833, 864, 873, 905, 918, 967, 984, 1001, 1008, 1615, 1626, 3221, 3224, 3229, 3238], "ζ = 1/4*": [35, 36, 60, 72, 107, 107, 128, 129, 161, 172, 187, 190, 219, 227, 246, 258, 267, 270, 278, 280, 291, 315, 319, 330, 346, 353, 410, 423, 436, 437, 468, 468, 474, 477, 705, 721, 822, 823, 832, 834, 865, 872, 906, 916, 968, 981, 1005, 1009, 1617, 1625, 3222, 3224, 3231, 3236], "ζ = 1/2": [54, 54, 86, 86, 104, 104, 124, 124, 159, 159, 186, 186, 217, 217, 256, 256, 267, 267, 282, 282, 305, 305, 320, 320, 350, 350, 415, 415, 439, 439, 471, 471, 473, 473, 713, 713, 823, 823, 834, 834, 868, 868, 911, 911, 974, 974, 1010, 1010, 1621, 1621, 3223, 3223, 3234, 3234]}}, "density_of_states": {"bin_width_cm-1": 200, "percent_of_modes": [22, 26, 14, 4, 21, 2, 0, 0, 4, 0, 0, 0, 0, 0, 0, 0, 7]}, "mean_frequency_cm-1": 696, "mean_frequency_by_element_cm-1": {"Ni": 215, "H": 1702, "Se": 342, "O": 461}, "debye_temperature_of_the_mean_frequency_K": 1336, "widest_gap_cm-1": 1577, "branch_groups": [{"branches": 26, "range_cm-1": [0, 353], "kinetic_energy_percent": {"O": 61, "Ni": 22, "Se": 15}}, {"branches": 8, "range_cm-1": [394, 530], "kinetic_energy_percent": {"O": 82, "Se": 12}}, {"branches": 2, "range_cm-1": [696, 733], "kinetic_energy_percent": {"H": 84, "O": 15}}, {"branches": 8, "range_cm-1": [820, 944], "kinetic_energy_percent": {"O": 83, "Se": 14}}, {"branches": 4, "range_cm-1": [956, 1025], "kinetic_energy_percent": {"H": 90}}, {"branches": 2, "range_cm-1": [1615, 1640], "kinetic_energy_percent": {"H": 94}}, {"branches": 4, "range_cm-1": [3217, 3313], "kinetic_energy_percent": {"H": 94}}], "zero_point_energy_meV_per_atom": 129.5, "vibrational_free_energy_meV_per_atom": {"50 K": 129, "100 K": 128, "200 K": 121, "298 K": 108, "600 K": 38, "1000 K": -101}, "vibrational_entropy_J_per_K_mol_atoms": {"50 K": 1.0, "100 K": 3.8, "200 K": 10.1, "298 K": 15.5, "600 K": 28.0, "1000 K": 38.7}, "isochoric_heat_capacity_J_per_K_mol_atoms": {"50 K": 2.3, "100 K": 6.3, "200 K": 11.9, "298 K": 15.2, "600 K": 19.9, "1000 K": 22.1}, "isochoric_specific_heat_at_298_K_J_per_g_K": 0.623, "mean_on_site_force_constant_N_per_m": {"Ni": 199, "H": 242, "Se": 942, "O": 331}, "rms_displacement_along_one_axis_at_298_K_Å": null, "rms_displacement_along_one_axis_at_0_K_Å": null, "rms_displacement_by_axis_at_298_K_Å": null}, "ground_state": {"method": "r²SCAN+U", "program": "dft", "energy_above_hull_meV_per_atom": 0, "magnetic_order": "antiferromagnetic"}, "notes_on_the_results": {"notes": ["No mode is imaginary at the wavevectors that were calculated. Between them the interpolation dips to 14i cm⁻¹ in a few modes, which is probably its own error. Calculated directly at q = (0, 1/4, 0), where it gave 11i, the lowest mode is 27 cm⁻¹.", "The zone's boundary is listed only where a wave doubles the cell. The softest mode there has 41% of its kinetic energy on O, 41% on Se and 17% on Ni. O moves furthest.", "The displacements are unsettled and may be far off, and the sums at 50 to 200 K are less sure than the rest, since they rest on the longest waves, which the interpolation makes too soft.", "The forces are those of its calculated antiferromagnetic order at 0 K.", "The dispersion's lines are in the reciprocal axes of the conventional cell, and run from Γ up to the wave that doubles the primitive cell. A point with * is interpolated, which is least sure for the lowest branches, and can make a real mode imaginary. At ζ = 0 the longitudinal modes have their shift for that direction. Here the interpolation may well make the lowest modes too soft.", "The remaining notes are on the crystal's structure and ground state.", "Learned potentials relaxed some other structures of this formula and put them higher, and DFT didn't calculate them, so one may still be lower."]}, "run_times": {"this_property": ["r²SCAN+U single point, 150 runs (spin-polarised): from 19 s (36 atoms, 32 k-points) to 5.0 min (144 atoms, 12 k-points) on 16 vCPUs (AMD EPYC), summing to 2.5 h.", "PBEsol+U single point (36 atoms, 24 k-points, spin-polarised): 17 s on 4 vCPUs (AMD EPYC).", "PBEsol+U single point (36 atoms, 120 k-points, spin-polarised): 18 s on 16 vCPUs (AMD EPYC).", "PBEsol+U relaxation (36 atoms, 24 k-points, spin-polarised, 7 steps): 16 s on 16 vCPUs (AMD EPYC).", "PBEsol+U single point with band energies, 3 runs (36 atoms, 120 k-points, spin-polarised): from 22 s (bands at 11 k-points) to 39 s (bands at 75 k-points) on 16 vCPUs (AMD EPYC), summing to 84 s.", "PBEsol+U DFPT permittivity and Born charges with their ground state (36 atoms, 24 k-points, further k-points of its own for the field's response, spin-polarised): 52 s on 16 vCPUs (AMD EPYC).", "phonopy, phonon spectrum and thermal properties from given force constants (18 atoms): 16 s on 4 vCPUs (Intel Xeon).", "phonopy, phonon density of states from given force constants (18 atoms): 8 s on 4 vCPUs (Intel Xeon).", "phonopy, phonon dispersion from given force constants (18 atoms): 2 s on 4 vCPUs (Intel Xeon).", "Together these used 41 vCPU-hours."]}}